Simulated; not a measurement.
{"formula": "BaSrCr2O8", "space_group": "R-3", "property": "Bader charges", "method": {"name": "r²SCAN, with Bader's analysis of the density", "program": "our DFT code", "known_error": "In our tests on over 100 crystals, our DFT code's and VASP's mean charges of an element differed by 0.01 e in the median, and by about 0.3 e at most, in perchlorates, where our DFT code's match a calculation with all the electrons."}, "notes": ["A Bader charge is not an oxidation state: in a salt it's usually smaller, and in an alloy it also counts how the atoms share the space.", "Our own script averages the atoms' charges, and gives any maximum of the density on a bond between two like atoms of a non-metal or metalloid to those atoms.", "The remaining notes are on the crystal's structure and ground state.", "In a chromate or an alkali metal's vanadate, the gap in r²SCAN can be too wide, as four were by 15 to 23% in our tests."], "structure": {"cell": {"a": 5.318, "c": 22.486}, "sites": [["Ba", "3a", 0, 0, 0], ["Sr", "3b", 0, 0, 0.5], ["Cr", "6c", 0, 0, 0.2553], ["O", "6c", 0, 0, 0.3279], ["O", "18f", 0.021, 0.3977, 0.4342]], "relaxed_in": "r²SCAN", "starting_structure": "a calculated one from the Alexandria database"}, "values": {"mean_charges_e": {"Ba": 1.69, "Sr": 1.72, "Cr": 2.16, "O": -0.97}, "mean_basin_volumes_Å3": {"Ba": 23.6, "Sr": 17.6, "Cr": 7.1, "O": 16.0}}, "ground_state": {"method": "r²SCAN", "program": "our DFT code", "energy_above_hull_meV_per_atom": 47, "magnetic_order": "none"}, "run_times": {"this_property": ["Our DFT code, r²SCAN single point with Bader charges (12 atoms, 196 k-points): 12 s on 4 vCPUs (AMD EPYC)."]}}